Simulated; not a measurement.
{"formula": "TiV5Ga2", "space_group": "P-4m2", "property": "magnetic ordering temperature, exchange couplings and magnons", "method": {"name": "r²SCAN linear response, with a classical Monte Carlo", "program": "The DFT code and UppASD 6.0.2"}, "notes": ["The spins are turned slightly, with all the electrons free to relax, and the energy is mapped on E = −Σ J e·e over pairs of unit vectors, so a positive J favours parallel spins.", "The model leaves out anisotropy, which can hold a collinear order against a small gain.", "The Curie–Weiss temperature is much rougher than an ordering temperature, and can have the wrong sign where couplings compete.", "A coupling's neighbours are the number of such pairs that an atom of its first site has, on average.", "An element's sites are numbered as they come in the structure.", "The remaining notes are on the crystal's structure and ground state.", "r²SCAN can give a metal moments that are too large, or that the real one lacks, and can choose the wrong order."], "caution": "Some of these results are doubtful; see the notes after them.", "structure": {"cell": {"a": 4.861, "c": 4.882}, "sites": [["Ti", "1a", 0, 0, 0], ["V", "1d", 0, 0, 0.5], ["V", "4k", 0.2482, 0.5, 0.2535], ["Ga", "2g", 0, 0.5, 0.7478]], "relaxed_in": "r²SCAN", "starting_structure": "a calculated one from the Open Quantum Materials Database"}, "values": {"curie_temperature_K": null, "mean_field_temperature_K": null, "curie_weiss_temperature_K": -90, "model_keeps_the_order": false, "magnon_bandwidth_meV": null, "mean_spins_with_what_they_induce_μB": {"V1": 1.34, "V2": 1.97}, "chief_couplings": [{"pair": "V2–V2", "distance_Å": 2.41, "neighbours": 1, "spins": "opposed", "J_meV": -96.2}, {"pair": "V2–V2", "distance_Å": 2.45, "neighbours": 1, "spins": "opposed", "J_meV": -80.0}, {"pair": "V2–V2", "distance_Å": 2.96, "neighbours": 1, "spins": "opposed", "J_meV": -31.2}, {"pair": "V2–V2", "distance_Å": 2.96, "neighbours": 1, "spins": "parallel", "J_meV": -8.0}, {"pair": "V2–V2", "distance_Å": 3.02, "neighbours": 1, "spins": "opposed", "J_meV": -44.0}, {"pair": "V2–V2", "distance_Å": 3.02, "neighbours": 1, "spins": "parallel", "J_meV": -12.2}, {"pair": "V2–V2", "distance_Å": 4.57, "neighbours": 4, "spins": "half opposed", "J_meV": 11.2}, {"pair": "V2–V2", "distance_Å": 4.86, "neighbours": 1, "spins": "parallel", "J_meV": 19.2}, {"pair": "V2–V2", "distance_Å": 4.86, "neighbours": 1, "spins": "parallel", "J_meV": 14.4}, {"pair": "V2–V2", "distance_Å": 4.86, "neighbours": 2, "spins": "parallel", "J_meV": -1.8}, {"pair": "V1–V2", "distance_Å": 2.97, "neighbours": 4, "spins": "opposed", "J_meV": -17.2}, {"pair": "V1–V2", "distance_Å": 2.97, "neighbours": 4, "spins": "parallel", "J_meV": -9.4}]}, "ground_state": {"method": "r²SCAN", "program": "dft", "energy_above_hull_meV_per_atom": 44, "magnetic_order": "ferrimagnetic", "kind_of_order_is_decided_in_this_method": false}, "notes_on_the_results": {"notes": ["In this calculation it is a metal.", "All of one atom's couplings add up to: V1 +43.4, V2 +248 meV. In such a sum each counts as positive where it favours this order. The model fades them out between 12 and 24 Å, and each sum is of the faded ones, though the chief couplings are given whole. Pairs that the crystal's symmetry relates have different couplings in this order, which no Heisenberg model on a rigid lattice would give. One cause may be that the order strains the cell, so that the pairs' lengths differ from those listed by up to 0.09 Å. The couplings are therefore averaged, and then add up to: V1 +27.4, V2 +191 meV. In the model, parallel spins lie 83 meV per spin above this order, with the structure held.", "Cooled in UppASD, the model ends in a spiral or canted state, 20 meV per spin below this order. That gain is 20.5% of the cooled state's energy. In that state the V1–V2 pairs at 2.97 Å that are parallel in this order have a mean cosine of −0.07, and the V2–V2 pairs at 4.86 Å that are parallel in this order have a mean cosine of +0.02. That is for the averaged couplings. With those that were calculated, a small turn lowers this order's energy.", "In a classical Monte Carlo (UppASD) the cooled state orders at 426 K, against 929 K in mean field. Since that state isn't the collinear order that was calculated, neither of its temperatures is given as a value. Couplings from small turns may not hold so far from the calculated order, so they suggest only that turning some spins would lower it. In a ferrimagnet the Curie–Weiss temperature describes only the susceptibility far above the transition, and says little about the transition itself.", "The response is on a k-mesh of 864 points, with a smearing of 0.1 eV.", "A metal's distant couplings converge slowly. In our test on 142 metals of up to 16 atoms, by the force theorem, a k-mesh 1.5 times as fine, with the couplings faded out by 36 Å, changed the mean-field temperature by a median 1%. It changed those stiffnesses and magnon speeds that we would give as values by a median 3%, and one in ten by over 14%, and it reversed the order's stability against small turns in 9 of the metals.", "The remaining notes are on the crystal's structure and ground state.", "The magnetic order is undecided, since most of the net moment is that of V spins, alone or in chains or layers, on which the other spins' couplings largely cancel, and no order was obtained that differs only in that these alternate.", "In its magnetic order, a distortion strains the crystal by up to 0.8% and shifts atoms by up to 0.05 Å, which is averaged out in the structure that is given."]}, "run_times": {"this_property": ["r²SCAN single point (8 atoms, 128 k-points, spin-polarised, light settings): 16 s on 4 vCPUs (AMD EPYC).", "r²SCAN single point with exchange couplings (8 atoms, 864 k-points, spin-polarised): 24 min on 16 vCPUs (Intel Xeon).", "UppASD, classical Heisenberg Monte Carlo temperature scan with the model's ground state (5 spins and 6,210 couplings per cell, supercells of some thousands of spins): 10 min on 4 vCPUs (AMD EPYC).", "Together these used 7.1 vCPU-hours."]}}